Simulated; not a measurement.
{"formula": "AuSe", "space_group": "C2/m", "property": "electric field gradients and quadrupole couplings", "method": {"name": "r²SCAN", "program": "dft", "known_error": "These runs use's own PAW data, which differ from the ground state's."}, "notes": ["The gradients are for atoms at rest. Vzz is the tensor's principal value of largest size. A coupling is the size of eQVzz/h, for the isotope's tabulated quadrupole moment Q (Stone, IAEA, INDC(NDS)-0833, 2021).", "Spin–orbit coupling is left out, which can move the gradients at and beside Au. In our tests it moved some heavy elements' by next to nothing, and Bi's in Bi₂Se₃ by over half.", "The remaining notes are on the crystal's structure and ground state.", "A crystal with this formula and space group has been made, but this one began from another, predicted structure, and needn't have the same arrangement of atoms."], "caution": "Some of these results are doubtful; see the notes after them.", "structure": {"cell": {"a": 5.835, "b": 7.15, "c": 4.809, "beta": 108.69}, "sites": [["Au", "4e", 0.25, 0.25, 0], ["Se", "4i", 0.2163, 0, 0.6389]], "relaxed_in": "r²SCAN", "starting_structure": "a calculated one from the Alexandria database"}, "values": {"sites": {"Au": {"Vzz_1e21_V_per_m2": -33.8, "asymmetry": 0.49, "Vzz_axis": "towards a neighbouring Se", "isotope": "197Au", "quadrupole_coupling_size_MHz": 447, "highest_NQR_line_MHz": 232}, "Se": {"Vzz_1e21_V_per_m2": 37.8, "asymmetry": 0.25}}}, "ground_state": {"method": "r²SCAN", "program": "dft", "energy_above_hull_meV_per_atom": 39, "magnetic_order": "none"}, "notes_on_the_results": {"notes": ["By Löwdin's projections in the DFT code, Au's d orbitals hold 9.69 electrons, and dxy + dx²−y² − (dxz + dyz)/2 − dz² is +0.21, with z along the axis of Vzz. These counts move charge from anions to cations, so they compare only between sites with like neighbours, and to about 0.03 electron. A positive imbalance makes Vzz more positive, but uneven p orbitals, which aren't counted, often outweigh it.", "The gradient at Au is less sure than the known error says. Those of linear gold(I) were 11 to 38% too small, and those of square-planar gold(III) up to 1.9 mm/s off, most of all where the measured one is near zero.", "At Se, a coarser mesh of k-points may change the gradient by up to a quarter, or by 0.04 × 10²¹ V/m² where it is small.", "The remaining notes are on the crystal's structure and ground state.", "The crystal lies 39 meV per atom above another structure of this formula, a measured one (COD 1510294) in space group C2/m too but with its atoms arranged differently."]}, "run_times": {"this_property": ["r²SCAN single point with electric field gradients (4 atoms, 11,200 k-points): 86 s on 16 vCPUs (Intel Xeon).", "r²SCAN single point with electric field gradients on a coarser k-mesh as a check (4 atoms, 4,320 k-points): 60 s on 4 vCPUs (Intel Xeon).", "r²SCAN single point (4 atoms, 2,304 k-points): 22 s on 16 vCPUs (Intel Xeon).", "Together these used 33 vCPU-minutes."]}}